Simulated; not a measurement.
{"formula": "Mg3V2Al18", "space_group": "Fd-3m", "property": "electric field gradients and quadrupole couplings", "method": {"name": "r²SCAN", "program": "dft", "known_error": "In our tests on 74 crystals, 83 quadrupole couplings of various elements lay typically 10% from the measured ones, and within 25% four times in five, though small ones can be far off."}, "notes": ["The gradients are for atoms at rest. Vzz is the tensor's principal value of largest size. A coupling is the size of eQVzz/h, for the isotope's tabulated quadrupole moment Q (Stone, IAEA, INDC(NDS)-0833, 2021). A site's number counts its element's sites in the structure's order."], "caution": "Some of these results are doubtful; see the notes after them.", "structure": {"origin_choice": 2, "cell": {"a": 14.478}, "sites": [["Mg", "8a", 0.125, 0.125, 0.125], ["Mg", "16c", 0, 0, 0], ["V", "16d", 0.5, 0.5, 0.5], ["Al", "48f", 0.4856, 0.125, 0.125], ["Al", "96g", 0.0584, 0.0584, 0.3257]], "relaxed_in": "r²SCAN", "starting_structure": "a calculated one from the Materials Project"}, "values": {"sites": {"Mg1": {"Vzz_1e21_V_per_m2": 0.0}, "Mg2": {"Vzz_1e21_V_per_m2": 0.12, "asymmetry": 0.0, "isotope": "25Mg", "quadrupole_coupling_size_MHz": 0.562, "highest_NQR_line_MHz": 0.168}, "V": {"Vzz_1e21_V_per_m2": -1.21, "asymmetry": 0.0, "isotope": "51V", "quadrupole_coupling_size_MHz": 1.52, "highest_NQR_line_MHz": 0.326}, "Al1": {"Vzz_1e21_V_per_m2": -3.82, "asymmetry": 0.17, "Vzz_axis": "along ⟨110⟩ (towards a neighbouring V)", "isotope": "27Al", "quadrupole_coupling_size_MHz": 13.6, "highest_NQR_line_MHz": 4.04}, "Al2": {"Vzz_1e21_V_per_m2": 1.31, "asymmetry": 0.33, "Vzz_axis": "along ⟨110⟩", "isotope": "27Al", "quadrupole_coupling_size_MHz": 4.64, "highest_NQR_line_MHz": 1.36}}}, "ground_state": {"method": "r²SCAN", "program": "dft", "energy_above_hull_meV_per_atom": 0, "magnetic_order": "none"}, "notes_on_the_results": {"notes": ["By Löwdin's projections, Al1's p orbital along the axis of Vzz holds 0.84 electrons, and the two across it 0.66 each on average; Al2's p orbital along the axis of Vzz holds 0.78 electrons, and the two across it 0.80 each on average. These counts move charge from anions to cations, so they compare only between sites with like neighbours, and to about 0.03 electron. In our tests an imbalance of under 0.2 electron followed the gradient poorly.", "At Mg2 and V, a coarser mesh of k-points may change the gradient by up to a quarter, or by 0.04 × 10²¹ V/m² where it is small."]}, "run_times": {"this_property": ["r²SCAN single point with electric field gradients, 2 runs (46 atoms): 9 s (5×5×5 k-mesh) and 9 s (4×4×4 k-mesh) on 16 vCPUs (AMD EPYC).", "r²SCAN single point (46 atoms, 5×5×5 k-mesh): 15 s on 16 vCPUs (AMD EPYC).", "Together these used 8.8 vCPU-minutes."]}}